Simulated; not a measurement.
{"formula": "K6CuSi2O8", "space_group": "P-1", "property": "vacancy", "of": {"defect": "O vacancy", "site": ["O", "2i", 0.254, 0.7291, 0.9895], "charge": 0}, "method": {"name": "r²SCAN supercell, relaxed in a fixed cell", "program": "dft", "known_error": "In 25 pure metals the vacancy's energy was 0.3 eV from the measured one on average and up to 1.1 eV off, and O's in twelve oxides 0.8 eV and up to 1.9; no alloy or metallic compound was checked, and of magnetic compounds only two oxides, whose O vacancies were 0.3 and 0.9 eV too high."}, "notes": ["It is in an antiferromagnetic supercell of 68 atoms that repeats every 10.1 Å.", "In the compound the chemical potential of O is at most its element's, and wherever it is lower, the vacancy costs less by as much.", "Only the neutral defect was calculated, though in a crystal with a gap a charged one may cost less.", "An element's sites are numbered in the order in which the structure lists them.", "The remaining notes are on the crystal's structure and ground state.", "r²SCAN can choose the wrong magnetic order, or give one to a crystal that really has none."], "caution": "The crystal's structure or ground state is in some doubt; see the notes after the results.", "values": {"formation_energy_with_its_atom_put_in_its_element_eV": 4.97, "the_same_with_no_atom_moved_eV": 5.18, "element_as": "O₂ molecules", "change_of_net_moment_muB": 0.0}, "structure": {"cell": {"a": 6.17, "b": 6.675, "c": 7.499, "alpha": 83.28, "beta": 87.48, "gamma": 69.87}, "sites": [["K", "2i", 0.1996, 0.1953, 0.5255], ["K", "2i", 0.2738, 0.3137, 0.0597], ["K", "2i", 0.3462, 0.6701, 0.3347], ["Cu", "1a", 0, 0, 0], ["Si", "2i", 0.2186, 0.7399, 0.7685], ["O", "2i", 0.0191, 0.0423, 0.2526], ["O", "2i", 0.1677, 0.5318, 0.7144], ["O", "2i", 0.254, 0.7291, 0.9895], ["O", "2i", 0.4363, 0.7754, 0.6579]], "relaxed_in": "r²SCAN", "starting_structure": "a calculated one from the Materials Project"}, "ground_state": {"method": "r²SCAN", "program": "dft", "energy_above_hull_meV_per_atom": 0, "magnetic_order": "antiferromagnetic"}, "notes_on_the_results": {"notes": ["Of the sites that DFT relaxed, the cheapest is O3.", "Relaxing moves the nearest atoms: 1 Si by 0.06 Å inwards; 1 Cu by 0.07 Å inwards.", "The crystal's gap in r²SCAN is 1.69 eV, and the vacancy leaves 1.0 electrons in it, about 1.3 eV above the valence band.", "A learned potential (PET-OMat) gave DFT its first guesses, and found no other low minimum by pushing the atoms around this vacancy. Also relaxed: O1, 0.02 eV higher (its largest move is O's 0.18 Å and its highest filled level lies about 1.3 eV above the valence band). Further sites were relaxed only with that potential, which puts O2 and O4 higher, though it can misrank them.", "The remaining notes are on the crystal's structure and ground state.", "Without a U, the gap in r²SCAN of a compound with moments on an open d shell can be several times too narrow."]}, "run_times": {"this_property": ["The learned potential PET-OMat, relaxations of a supercell with a vacancy (67 atoms, 4 defect positions): 2.0 min on 16 vCPUs (AMD EPYC).", "r²SCAN relaxation in a fixed cell, 3 runs (8 k-points, spin-polarised): from 66 s (67 atoms, 10 steps) to 2.6 min (67 atoms, 8 steps) on 16 vCPUs, summing to 4.9 min.", "r²SCAN single point, 6 runs (spin-polarised): from 14 s (34 atoms, 16 k-points) to 55 s (67 atoms, 18 k-points) on 16 vCPUs, summing to 3.5 min.", "Together these used 2.8 vCPU-hours.", "Its runs, timed or not, include those on the perfect crystal, but not any shared ones behind its element's energy."]}}